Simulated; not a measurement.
{"formula": "La2ScZrAs4", "space_group": "P2/m", "property": "plasma frequency and Fermi velocity", "method": {"name": "r²SCAN", "program": "The DFT code and BoltzTraP2 26.3.1", "known_error": "In our tests on 28 metals, its plasma frequencies missed the measured ones by 13% in the median and were mostly too high, most of all in the magnets Fe and FeSn, at 1.7 and 2.6 times the measured."}, "notes": ["BoltzTraP2 interpolated the bands from 732 irreducible k-points. The sums over the Fermi surface are at 300 K, without spin–orbit coupling. The plasma frequency is Drude's, unscreened. All electrons are taken to have one mean free path λ, which isn't calculated. Correlations that make electrons heavier are left out."], "values": {"plasma_frequency_eV": 3.59, "rms_fermi_velocity_1e5_m_per_s": 6.94, "resistivity_times_mean_free_path_1e-16_ohm_m2": 26.6, "lowest_plasma_frequency_eV": 3.5, "highest_plasma_frequency_eV": 3.68, "resistivity_times_mean_free_path_along_best_axis_1e-16_ohm_m2": 26.0, "resistivity_times_mean_free_path_along_worst_axis_1e-16_ohm_m2": 27.9}, "structure": {"cell": {"a": 7.096, "b": 4.098, "c": 7.16, "beta": 109.26}, "sites": [["La", "1a", 0, 0, 0], ["La", "1e", 0.5, 0.5, 0], ["Sc", "1f", 0, 0.5, 0.5], ["Zr", "1g", 0.5, 0, 0.5], ["As", "2m", 0.2412, 0, 0.7199], ["As", "2n", 0.2607, 0.5, 0.2798]], "relaxed_in": "r²SCAN", "starting_structure": "a calculated one from the Alexandria database"}, "ground_state": {"method": "r²SCAN", "program": "dft", "energy_above_hull_meV_per_atom": 34, "magnetic_order": "none"}, "notes_on_the_results": {"notes": ["The plasma frequency is 3.68 eV along b, 3.60 at 5° from the normal to the ab plane and 3.50 at 5° from a, with a root mean square of 3.59. On their own k-mesh, these sums have 0.25 states per eV and atom at the Fermi level.", "The resistivity times λ is 26.0 × 10⁻¹⁶ Ω m² along b, 26.1 at 9° from the normal to the ab plane and 27.9 at 9° from a, with a harmonic mean of 26.6."]}, "run_times": {"this_property": ["r²SCAN single point with band energies, 5 runs (8 atoms, 240 k-points): from 11 s (bands at 113 k-points) to 21 s (bands at 732 k-points) on 16 vCPUs (AMD EPYC), summing to 77 s.", "BoltzTraP2, band interpolation and Boltzmann transport, 3 runs (8 atoms, 4 bands): from 3 s (113 irreducible k-points) to 4 s (732 irreducible k-points) on 4 vCPUs (Intel Xeon), summing to 10 s.", "Together these used 21 vCPU-minutes."]}}